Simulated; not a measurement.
{"formula": "La2Ag2O2SeS", "space_group": "P4mm", "property": "Raman spectrum", "method": {"name": "harmonic modes at Γ, from force constants, Born charges and Raman tensors by perturbation theory in r²SCAN, with Placzek's formula for a powder's areas at 532 nm and 300 K, off resonance", "program": "The DFT code, with our own scripts for the modes, their symmetries and their areas", "known_error": "In our tests on 40 insulators, half of 110 measured Raman lines were met within 1.4%, and nine in ten within 7%; the line of largest area was the one that is measured strongest in 8 of 10 crystals (whose spectra we took from memory), and no efficiency was set against a measured one."}, "notes": ["Strongest means of largest area. Widths aren't calculated, and a narrow line may stand taller.", "Only a few kinds of bond are examined in naming a mode's motion, so it may also stretch others.", "Stability away from Γ wasn't calculated.", "The remaining notes are on the crystal's structure and ground state.", "r²SCAN puts Cu's and Ag's filled d levels too high, so such a compound's gap is typically 0.6 to 1.1 eV too narrow, and can close."], "caution": "Some of these results are doubtful; see the notes after them.", "values": {"lines_allowed_by_symmetry": 14, "strongest_line_cm-1": 88, "strongest_line_percent_of_area": 21, "strongest_line_efficiency_1e-9_per_cm_per_sr": 430, "total_efficiency_1e-9_per_cm_per_sr": 2100, "lines": [{"frequency_cm-1": 38, "symmetry": "E", "area_percent_of_strongest": null, "kinetic_energy_and_motion": "Ag 64%, La 31%"}, {"frequency_cm-1": 59, "symmetry": "B1", "area_percent_of_strongest": 81, "kinetic_energy_and_motion": "Ag 100%"}, {"frequency_cm-1": 85, "symmetry": "A1", "area_percent_of_strongest": 5, "kinetic_energy_and_motion": "La 47%, Ag 43%"}, {"frequency_cm-1": 88, "symmetry": "E", "area_percent_of_strongest": 100, "kinetic_energy_and_motion": "Se 64%, Ag 18%, La 17%"}, {"frequency_cm-1": 104, "symmetry": "E", "area_percent_of_strongest": 62, "kinetic_energy_and_motion": "Ag 58%, S 30%"}, {"frequency_cm-1": 118, "symmetry": "E", "area_percent_of_strongest": "<1", "kinetic_energy_and_motion": "La 92%"}, {"frequency_cm-1": 145, "symmetry": "A1", "area_percent_of_strongest": 4, "kinetic_energy_and_motion": "Se 69%, Ag 22%"}, {"frequency_cm-1": 157, "symmetry": "E", "area_percent_of_strongest": 51, "kinetic_energy_and_motion": "S 62%, Ag 21%"}, {"frequency_cm-1": 184, "symmetry": "A1", "area_percent_of_strongest": 8, "kinetic_energy_and_motion": "La 85%"}, {"frequency_cm-1": 229, "symmetry": "A1", "area_percent_of_strongest": 46, "kinetic_energy_and_motion": "S 73%"}, {"frequency_cm-1": 293, "symmetry": "E", "area_percent_of_strongest": "<1", "kinetic_energy_and_motion": "O 91%; stretches La–O"}, {"frequency_cm-1": 304, "symmetry": "B1", "area_percent_of_strongest": 61, "kinetic_energy_and_motion": "O 100%; stretches La–O"}, {"frequency_cm-1": 423, "symmetry": "E", "area_percent_of_strongest": 64, "kinetic_energy_and_motion": "O 100%; stretches La–O"}, {"frequency_cm-1": 449, "symmetry": "A1", "area_percent_of_strongest": "<1", "kinetic_energy_and_motion": "O 89%; stretches La–O"}], "optical_modes_by_where_symmetry_allows_them": {"Raman": "2B1", "Raman and infrared": "5A1 + 7E"}, "mean_electronic_permittivity": 6.48}, "structure": {"cell": {"a": 4.099, "c": 9.262}, "sites": [["Ag", "2c", 0.5, 0, 0], ["La", "1a", 0, 0, 0.3545], ["La", "1b", 0.5, 0.5, 0.6179], ["O", "2c", 0.5, 0, 0.4868], ["Se", "1a", 0, 0, 0.7983], ["S", "1b", 0.5, 0.5, 0.1865]], "relaxed_in": "r²SCAN", "starting_structure": "a calculated one from the Open Quantum Materials Database"}, "ground_state": {"method": "r²SCAN", "program": "dft", "energy_above_hull_meV_per_atom": 1, "magnetic_order": "none"}, "notes_on_the_results": {"notes": ["Its lines under 50 cm⁻¹ aren't counted among the strongest, in the shares or in the efficiencies. They lie close to the laser's own line, and their areas go nearly as the inverse square of an unsure frequency. As calculated, and in percent of the strongest line above 50 cm⁻¹, the area is 1 at 38 cm⁻¹.", "The line at 59 cm⁻¹ is 81% as strong as the strongest, so a small error could make them change places.", "For the three strongest lines above 50 cm⁻¹, the sites with at least 15% of the kinetic energy are: Se (64%), Ag (18%) and La1 (17%) in the E line at 88 cm⁻¹; Ag (100%) in the B1 line at 59 cm⁻¹; O (100%) in the E line at 423 cm⁻¹. An element's sites are numbered in the structure's order.", "With a least direct gap of only 1.70 eV in r²SCAN, the Raman strengths are rough, and in our test a gap of 1.2 eV gave ZnO the wrong strongest line. They grow fast as a gap narrows, so any error in the gap shows in them, and a laser of 2.33 eV that is near the real gap, or above it, gives other strengths, by resonance.", "Polar modes are given at their transverse frequencies, with only the Raman area that is scattered within about 15 cm⁻¹ of those. Their longitudinal and oblique waves scatter at other frequencies, up to 531 cm⁻¹, and are left out of the lines, the total and the shares."]}, "run_times": {"this_property": ["r²SCAN DFPT Γ-point phonons, permittivity and Born charges with their ground state (8 atoms, 100 k-points, further k-points of its own for the field's response): 62 s on 16 vCPUs (Intel Xeon).", "r²SCAN DFPT Raman tensors and χ⁽²⁾ with their ground state (8 atoms, 108 k-points, 500-point k-mesh for the density and further k-points of its own for the field's response): 60 s on 16 vCPUs (AMD EPYC).", "Together these used 33 vCPU-minutes."]}}